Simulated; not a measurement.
{"formula": "CaFeB", "space_group": "P4/nmm", "property": "magnetocrystalline anisotropy and orbital moments", "method": {"name": "r²SCAN with spin–orbit coupling, in the projected form, by second variation, summed by tetrahedra", "program": "dft", "known_error": "On 20 ferromagnetic metals in our tests, given their measured structures and orders, it had the measured easy direction for 16 and the anisotropy constant within a factor of two for 10, but another order can reverse its sign. r²SCAN has no unique form for spins that can tilt. On 60 random magnets with small cells, in the DFT code but with smearing, older PAW data and coarser k-meshes, the spin–orbit part in its multicollinear form, which we trust less, differed from the projected form's by a median of 21%, and had the other sign for 6. In the projected form, second variation came within 10% of self-consistent runs for 56 of the 58 of those that had both."}, "notes": ["The anisotropy is for 0 K, and includes the dipolar energy. We haven't tested the orbital moments against measurements.", "The remaining notes are on the crystal's structure and ground state.", "r²SCAN puts the magnetic metals Cr, Fe and Co too low in energy beside many of their compounds, so one that has been made can seem unstable, most of all where that element is among its competing phases.", "r²SCAN+rVV10 can give a metal moments that are too large, or that the real one lacks, and can choose the wrong order."], "caution": "The crystal's structure or ground state is in some doubt; see the notes after the results.", "values": {"anisotropy_constant_MJ_per_m3": -0.17, "anisotropy_energy_meV_per_magnetic_atom": -0.054, "easy_plane_at_right_angles_to": "c", "direction_is_clear_of_the_k_point_error": true, "field_that_turns_it_out_of_the_plane_T": 1.9, "spin_magnetisation_T": 0.22, "orbital_moments_μB": {"spins along c": {"Fe": 0.02}, "spins along a": {"Fe": 0.04}}}, "structure": {"origin_choice": 2, "cell": {"a": 3.609, "c": 8.094}, "sites": [["Ca", "2c", 0.25, 0.25, 0.2932], ["Fe", "2a", 0.75, 0.25, 0], ["B", "2c", 0.25, 0.25, 0.898]], "relaxed_in": "r²SCAN+rVV10", "starting_structure": "a calculated one, made by putting other elements into a structure from the Materials Project or the Crystallography Open Database and relaxing it with the learned potential PET-OMat"}, "ground_state": {"method": "r²SCAN+rVV10", "program": "dft", "energy_above_hull_meV_per_atom": 90, "magnetic_order": "ferromagnetic", "kind_of_order_is_decided_in_this_method": false}, "notes_on_the_results": {"notes": ["Spin–orbit coupling is added to the collinear state by second variation. In r²SCAN the spin moments within atomic spheres are Fe 1.15, B −0.10 μB.", "The spins lie in the plane at right angles to c. Along c they cost 0.054 meV per magnetic atom more, so K = −0.166 MJ/m³, to within about 0.022 from the k-points and how they are summed.", "In meV per magnetic atom, the energy along a less that along c is made of −0.0282 from spin–orbit coupling in second variation with smearing, −0.0080 from removing the smearing and −0.0183 from the dipolar fields between the atoms (without a sample's shape). Half the change in each element's spin–orbit energy is Ca −0.0017, Fe −0.0288, B +0.0001. That splits what two elements cause together equally between them, and would add up to the first part if second order were exact.", "Orbital moments are means over a site's atoms, projected on orthogonalised (Löwdin) atomic orbitals, in second variation, and positive where parallel to the atom's spin.", "As a magnet it has no easy axis, and so no magnetic hardness.", "The dipolar part is summed over the spin density of the run without spin–orbit coupling. It leaves out each atom's field on itself, taking an atom to be all the points that lie nearest to it. With touching spheres as the atoms, it would be −0.0178 meV per magnetic atom, in place of −0.0183.", "In its projected form, r²SCAN sees the spin density only along the direction that is being tested, so a tilt of the spins away from that direction has no exchange field.", "The finest k-mesh has 3,456 points. The directions' energies are summed on it by tetrahedra, which have no smearing but converge more slowly with the k-mesh. The density, the spin and orbital moments and the elements' shares have a Gaussian smearing of 0.1 eV. The PAW data and the cutoff, of 561 eV, are the defaults of the DFT code.", "The remaining notes are on the crystal's structure and ground state.", "The magnetic order is undecided, since the lowest states are too close to rank with confidence."]}, "run_times": {"this_property": ["r²SCAN single point (6 atoms, 432 k-points, spin-polarised): 28 s on 4 vCPUs (Intel Xeon).", "NumPy and SciPy, dipolar sum over the spin density: 6 s on 4 vCPUs (Intel Xeon).", "r²SCAN single point with force-theorem magnetic anisotropy, continued from the converged state (6 atoms, 432 k-points, 3,456-point k-mesh for the non-self-consistent bands, spin-polarised): 3.6 min on 4 vCPUs (Intel Xeon).", "Together these used 17 vCPU-minutes."]}}